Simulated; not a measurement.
{"formula": "Fr2CuCrS4", "space_group": "Fddd", "property": "electric field gradients and quadrupole couplings", "method": {"name": "r²SCAN+rVV10", "program": "dft", "known_error": "In our tests on 74 crystals, none a known magnet or with a U, 83 quadrupole couplings lay typically 10% from the measured ones, but small ones can be far off, and in four salts with nearly degenerate d orbitals Fe's Mössbauer splittings were mostly 1.6 to 3 times too large."}, "notes": ["The gradients are for atoms at rest. Vzz is the tensor's principal value of largest size. A coupling is the size of eQVzz/h, for the isotope's tabulated quadrupole moment Q (Stone, IAEA, INDC(NDS)-0833, 2021).", "We haven't compared a gradient at Fr with measurement, so the known error doesn't cover it.", "The gradients are those of the magnetic state, whose order, uneven filling of the orbitals or slight distortion can give a site a gradient or an asymmetry that the structure's symmetry forbids. Where it makes a site's atoms differ, the largest is given. An NQR line leaves out the hyperfine field of that order, which would split it.", "The values leave out spin–orbit coupling.", "The remaining notes are on the crystal's structure and ground state.", "Nearly all the compounds of Fr from which the hull is built are copies of like elements' compounds, so a missing competing phase is likelier than usual.", "Without a U, r²SCAN+rVV10 can turn an insulating sulfide or selenide with moments into a metal, as r²SCAN did GaV₄S₈ in our tests, though most such metals had no gap in HSE06 either.", "r²SCAN+rVV10 can give a metal moments that are too large, or that the real one lacks, and can choose the wrong order."], "caution": "Some of these results are doubtful; see the notes after them.", "values": {"sites": {"Fr": {"Vzz_1e21_V_per_m2": -12.5, "asymmetry": 0.87}, "Cu": {"Vzz_1e21_V_per_m2": -2.59, "asymmetry": 0.32, "Vzz_axis": "along a", "isotope": "63Cu", "quadrupole_coupling_size_MHz": 13.8, "highest_NQR_line_MHz": 7.0}, "Cr": {"Vzz_1e21_V_per_m2": -1.34, "asymmetry": 0.34, "isotope": "53Cr", "quadrupole_coupling_size_MHz": 4.86, "highest_NQR_line_MHz": 2.48}, "S": {"Vzz_1e21_V_per_m2": -5.17, "asymmetry": 0.21, "isotope": "33S", "quadrupole_coupling_size_MHz": 8.68, "highest_NQR_line_MHz": 4.37}}}, "structure": {"origin_choice": 2, "cell": {"a": 5.439, "b": 14.12, "c": 24.299}, "sites": [["Fr", "16g", 0.125, 0.125, 0.301], ["Cu", "8a", 0.125, 0.125, 0.125], ["Cr", "8b", 0.125, 0.125, 0.625], ["S", "32h", 0.1065, 0.2868, 0.8251]], "relaxed_in": "r²SCAN+rVV10", "starting_structure": "a guess, made by putting other elements into another crystal's structure, with its cell estimated from like compounds, by learned potentials and a fit to DFT's volumes"}, "ground_state": {"method": "r²SCAN+rVV10", "program": "dft", "energy_above_hull_meV_per_atom": 1, "magnetic_order": "ferromagnetic"}, "notes_on_the_results": {"notes": ["By Löwdin's projections, Cu's d orbitals hold 9.65 electrons, and dxy + dx²−y² − (dxz + dyz)/2 − dz² is −0.01, with z along the axis of Vzz. These counts move charge from anions to cations, so they compare only between sites with like neighbours, and to about 0.03 electron. A positive imbalance makes Vzz more positive, but uneven p orbitals, which aren't counted, often outweigh it.", "At Fr, Cr and S, a coarser mesh of k-points may change the gradient by up to a quarter, or by 0.04 × 10²¹ V/m² where it is small.", "Where the asymmetry is near 1, Vzz's sign and axis say little.", "The remaining notes are on the crystal's structure and ground state.", "The gap depends on the magnetic order: on the k-points of the final runs in r²SCAN+rVV10, an order with opposed spins at +5.9 meV per Cr has a gap of about 0.3 eV, where the given order has none."]}, "run_times": {"this_property": ["r²SCAN+rVV10 single point with electric field gradients, 2 runs (16 atoms, spin-polarised): 1.9 min (225 k-points) and 4.0 min (540 k-points) on 16 vCPUs (Intel Xeon).", "r²SCAN+rVV10 single point (16 atoms, 240 k-points, spin-polarised): 2.8 min on 16 vCPUs (Intel Xeon).", "Together these used 2.3 vCPU-hours."]}}